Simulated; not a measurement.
{"material": "I4₁/amd Mo₂N(101) on Pm-3m MgAu(110)", "family": "joints between two conductors", "design": {"substrate": "MgAu", "film": "Mo2N", "fit": 1}, "method": "One abrupt interface between two stoichiometric slabs in vacuum, at 0 K, with the film strained to the substrate. Indices are on the axes of each space group's standard setting. Each crystal was relaxed beforehand in r²SCAN+rVV10 in VASP. The learned potential PET-MAD ranked its faces and endings, and with D3 chose the arrangement, and but for magnetic metals and some other magnets set the film's thinning and inner displacements and each slab's far face, which DFT holds as they are. r²SCAN+rVV10 in our DFT code (PAW, 480 eV, dipole correction) relaxed up to 6 Å on each side of the interface, and the same atoms of each slab alone, for up to three pairs of endings. The values are those of the pair with the highest work of separation less the cost of its two cuts, which is the potential's less what the bare slabs gain in DFT.", "check_against_measurements": {"summary": "The works were compared with published values for 30 pairs. The 6 pairs of solid elements, whose values rest on estimated surface energies, were 0.27 J/m² off (root mean square), but the 24 of a metal on a carbide, nitride or boride, mostly measured as liquid drops and then raised by 28% (the median by which the solid metals' calculated surface energies exceed their liquids' measured surface tensions), were 1.3 J/m² too high on average, and their differences hardly beat predicting none (1.15 against 1.26 J/m²). The work functions of 41 faces, nearly all of elements, were 0.31 eV off, and 0.11 eV too low on average. Works between other compounds, and the distance, are unchecked. About a fifth of the library was added after this comparison: most of its magnets, ordered alloys and semimetals, every crystal of over 24 atoms, and those with Pr, Nd or a noble gas.", "properties": {"work of separation": {"bar": "missed, with an error in a change of 1.18 J/m², against a bar of 0.45 and 1.44 for predicting no change", "least_change_taken_as_resolved": "1.45 J/m²"}, "contact potential": {"bar": "missed, with an error in a change of 0.41 eV, against a bar of 0.30 and 0.82 for predicting no change", "least_change_taken_as_resolved": "0.45 eV"}}}, "warnings": ["Nothing tests how far the two crystals would react in time, or whether this interface could be grown. Other faces, endings or oxygen contents can give very different values."], "substrate": {"formula": "MgAu", "space_group": "Pm-3m", "lattice_lengths_A": [3.253, 3.253, 3.253], "face": "(110)", "cells_in_the_ending": 1, "outer_planes_before_relaxing": "MgAu, MgAu at 2.3 Å", "on_the_relaxed_bare_face": "each element's outermost atom lies at a depth of 0.0 Å for Mg and 0.2 Å for Au", "bare_work_function_eV": 4.18}, "film": {"formula": "Mo2N", "space_group": "I4_1/amd", "lattice_lengths_A": [4.255, 4.255, 7.913], "face": "(101)", "cells_in_the_ending": 1, "outer_planes_before_relaxing": "Mo, Mo at 0.8 Å, MoN at 1.8 Å, MoN at 2.8 Å", "on_the_relaxed_bare_face": "each element's outermost atom lies at a depth of 0.0 Å for Mo and 1.2 Å for N", "note": "The lattice lengths are the unstrained crystal's, and the bare levels the strained film's.", "bare_work_function_eV": 3.77}, "fit": "3 cells of Mo₂N(101) on 4 of MgAu(110), with [13-1] along [1-12], in 59.9 Å² and 112 atoms; the film is strained by +2.4% and +1.9% in the plane and −1.3% along its normal", "values": {"work_of_separation_J_per_m2": 2.87, "shortest_distance_across_A": 2.61, "contact_potential_eV": -0.41}, "standard_errors": {}, "definitions": {"work_of_separation_J_per_m2": "The energy to part the interface into two relaxed slabs, with the film still strained.", "shortest_distance_across_A": "The shortest distance between an atom of the substrate and one of the film.", "contact_potential_eV": "The film's work function less the substrate's, on the bare faces that join."}, "search": ["the learned potential PET-MAD, with D3's dispersion, relaxed 30 placings of 3 pairs of endings, and has a work of separation of 3.20 J/m² for this one", "MgAu ends, before relaxing and in one cell of its face, in MgAu, MgAu at 2.3 Å", "Mo₂N ends, before relaxing and in one cell of its face, in Mo, Mo at 0.8 Å, MoN at 1.8 Å, MoN at 2.8 Å"], "other_endings": ["in the same DFT with Mo₂N ending in MoN, Mo at 1.0 Å, Mo at 1.8 Å, MoN at 2.8 Å, which ranks 0.77 J/m² behind: contact potential −0.22 eV and work of separation 2.08 J/m², with a bare work function of 3.97 eV for Mo₂N and N–Mg nearest across (its joined cell's furthest atom, of Mg, moved 1.00 Å)", "in the same DFT with Mo₂N ending in MoN, MoN at 1.0 Å, Mo at 2.0 Å, Mo at 2.8 Å, which ranks 0.89 J/m² behind: contact potential −0.22 eV and work of separation 1.96 J/m², with a bare work function of 3.96 eV for Mo₂N and N–Mg nearest across (its joined cell's furthest atom, of Mg, moved 0.79 Å)"], "bonding": "shortest distance across 2.61 Å (Mo–Au, the film's atom first); contacts within 1.17 times their covalent radii and 0.7 Å of both atoms' shortest: Mo–Au 13.4 per nm² at 2.61–3.10 Å, Mo–Mg 23.4 per nm² at 2.89–3.39 Å", "structure": {"cell_A": [[6.507, 4.601, 0.0], [-6.507, 4.601, 0.0], [0.0, 0.0, 38.4]], "symbols": "Mg Au Mg Au Mg Au Mg Au Mg Au Mg Au Mg Au Mg Au Mg Au Mg Au Mg Au Mg Au Mg Au Mg Au Mg Au Mg Au Mg Au Mg Au Mg Au Mg Au Mo N N Mo Mo Mo Mo N N Mo Mo Mo Mo N N Mo Mo Mo Mo N N Mo Mo Mo Mo N N Mo Mo Mo Mo N N Mo Mo Mo Mo N N Mo Mo Mo Mo N N Mo Mo Mo Mo N N Mo Mo Mo Mo N N Mo Mo Mo Mo N N Mo Mo Mo Mo N N Mo Mo Mo", "substrate_atoms": 40, "positions_from_the_learned_potential_A": [[-3.25, 4.6, 6.74], [-1.63, 6.9, 6.91], [3.25, 2.3, 9.1], [-1.63, 4.6, 9.1], [-3.25, 4.6, 11.4], [-1.63, 6.9, 11.4], [3.25, 2.3, 13.8], [-1.57, 4.62, 13.87], [-3.4, 4.48, 16.07], [-1.41, 6.91, 15.88], [6.51, 4.6, 6.74], [1.63, 2.3, 6.91], [-0.0, 2.3, 9.1], [-4.88, 4.6, 9.1], [0.0, 0.0, 11.4], [1.63, 2.3, 11.4], [0.0, 2.3, 13.78], [-4.88, 4.65, 13.71], [0.14, 9.09, 16.08], [1.6, 2.3, 16.19], [-0.0, 4.6, 6.74], [1.63, 6.9, 6.91], [-0.0, 6.9, 9.1], [1.62, 4.6, 9.1], [0.0, 4.6, 11.4], [1.63, 6.9, 11.4], [-0.04, 6.93, 13.54], [1.64, 4.52, 13.7], [-0.27, 4.55, 16.71], [1.64, 6.63, 15.53], [3.25, 4.6, 6.74], [-1.63, 2.3, 6.91], [3.25, 6.9, 9.1], [4.88, 4.6, 9.1], [3.25, 4.6, 11.4], [-1.63, 2.3, 11.4], [-3.21, 2.33, 13.52], [4.82, 4.62, 13.87], [3.5, 4.57, 16.71], [-1.83, 2.32, 15.85], [-0.57, 5.36, 31.44], [1.6, 5.37, 31.66], [-0.57, 3.52, 30.78], [1.6, 3.6, 30.63], [1.61, 6.32, 29.83], [-0.56, 4.71, 28.95], [-0.56, 7.48, 28.0], [1.61, 7.48, 27.97], [-0.59, 5.58, 27.02], [1.58, 5.62, 27.07], [-0.59, 3.69, 26.06], [-0.54, 6.8, 25.26], [1.61, 4.86, 24.25], [-0.55, 4.94, 24.32], [-0.59, 7.61, 23.3], [1.58, 7.68, 23.37], [-0.58, 5.74, 22.37], [1.6, 4.21, 21.53], [1.6, 7.1, 20.75], [-0.59, 6.95, 20.61], [1.59, 5.29, 19.62], [-0.56, 5.03, 19.68], [-0.68, 7.89, 18.73], [1.58, 6.67, 18.11], [3.77, 5.36, 31.44], [-0.57, 0.76, 31.66], [3.77, 3.52, 30.78], [-0.57, 8.2, 30.63], [-0.56, 1.72, 29.83], [3.78, 4.71, 28.95], [-2.73, 2.88, 28.0], [-0.56, 2.88, 27.97], [3.75, 5.58, 27.02], [-0.59, 1.02, 27.07], [3.75, 3.69, 26.06], [-2.71, 2.19, 25.26], [5.95, 4.86, 24.25], [3.78, 4.94, 24.32], [-2.76, 3.01, 23.3], [-0.59, 3.08, 23.37], [3.76, 5.74, 22.37], [5.93, 4.21, 21.53], [-0.57, 2.48, 20.72], [-2.75, 2.35, 20.61], [-0.56, 0.61, 19.66], [3.74, 5.03, 19.69], [-2.65, 3.29, 18.73], [-0.51, 1.84, 18.11], [-4.9, 5.36, 31.44], [-2.74, 5.37, 31.66], [-4.91, 3.52, 30.78], [-2.74, 3.6, 30.63], [-2.73, 6.32, 29.83], [-4.9, 4.71, 28.95], [1.61, 2.88, 28.0], [3.78, 2.88, 27.97], [-4.92, 5.58, 27.02], [-2.76, 5.62, 27.07], [-4.93, 3.69, 26.06], [1.63, 2.19, 25.26], [-2.72, 4.86, 24.25], [-4.89, 4.94, 24.32], [1.58, 3.01, 23.3], [3.75, 3.08, 23.37], [-4.91, 5.72, 22.36], [-2.73, 4.22, 21.53], [-2.75, 7.08, 20.72], [1.59, 2.32, 20.64], [-2.76, 5.21, 19.66], [-4.91, 4.95, 19.68], [1.59, 3.32, 18.84], [-2.81, 6.44, 18.1]], "relaxed_positions_A": [[-3.25, 4.6, 6.74], [-1.63, 6.9, 6.91], [3.25, 2.3, 9.1], [-1.63, 4.6, 9.1], [-3.25, 4.6, 11.4], [-1.63, 6.9, 11.4], [3.26, 2.26, 13.82], [-1.54, 4.59, 13.93], [-3.38, 4.45, 16.09], [-1.39, 6.85, 15.96], [6.51, 4.6, 6.74], [1.63, 2.3, 6.91], [-0.0, 2.3, 9.1], [-4.88, 4.6, 9.1], [0.0, 0.0, 11.4], [1.63, 2.3, 11.4], [-0.0, 2.27, 13.8], [-4.89, 4.61, 13.75], [0.12, 9.04, 16.11], [1.6, 2.24, 16.22], [-0.0, 4.6, 6.74], [1.63, 6.9, 6.91], [-0.0, 6.9, 9.1], [1.62, 4.6, 9.1], [0.0, 4.6, 11.4], [1.63, 6.9, 11.4], [-0.05, 6.92, 13.55], [1.63, 4.52, 13.71], [-0.26, 4.49, 16.77], [1.64, 6.61, 15.59], [3.25, 4.6, 6.74], [-1.63, 2.3, 6.91], [3.25, 6.9, 9.1], [4.88, 4.6, 9.1], [3.25, 4.6, 11.4], [-1.63, 2.3, 11.4], [-3.2, 2.32, 13.54], [4.8, 4.58, 13.93], [3.49, 4.5, 16.77], [-1.86, 2.25, 15.93], [-0.56, 5.41, 31.57], [1.6, 5.41, 31.79], [-0.56, 3.56, 30.92], [1.61, 3.64, 30.77], [1.61, 6.37, 29.97], [-0.55, 4.76, 29.08], [-0.56, 7.53, 28.14], [1.62, 7.52, 28.11], [-0.58, 5.63, 27.16], [1.59, 5.67, 27.21], [-0.58, 3.74, 26.2], [-0.53, 6.84, 25.4], [1.62, 4.91, 24.39], [-0.55, 4.98, 24.46], [-0.58, 7.66, 23.44], [1.59, 7.73, 23.51], [-0.56, 5.78, 22.51], [1.6, 4.26, 21.68], [1.6, 7.01, 20.85], [-0.58, 7.0, 20.74], [1.59, 5.18, 19.75], [-0.57, 5.1, 19.83], [-0.64, 7.8, 18.78], [1.58, 6.54, 18.2], [3.78, 5.41, 31.57], [-0.57, 0.81, 31.79], [3.77, 3.56, 30.92], [-0.56, 8.25, 30.77], [-0.56, 1.77, 29.97], [3.78, 4.76, 29.08], [-2.72, 2.93, 28.14], [-0.55, 2.92, 28.11], [3.76, 5.63, 27.16], [-0.58, 1.07, 27.21], [3.75, 3.74, 26.2], [-2.7, 2.24, 25.4], [5.96, 4.91, 24.39], [3.79, 4.98, 24.46], [-2.75, 3.06, 23.44], [-0.58, 3.13, 23.51], [3.74, 5.78, 22.51], [5.93, 4.26, 21.7], [-0.58, 2.37, 20.79], [-2.74, 2.41, 20.74], [-0.57, 0.48, 19.74], [3.75, 5.1, 19.84], [-2.67, 3.19, 18.77], [-0.5, 1.77, 18.19], [-4.9, 5.41, 31.57], [-2.73, 5.41, 31.79], [-4.9, 3.56, 30.92], [-2.73, 3.64, 30.77], [-2.73, 6.37, 29.97], [-4.89, 4.76, 29.08], [1.61, 2.93, 28.14], [3.78, 2.92, 28.11], [-4.92, 5.63, 27.16], [-2.75, 5.67, 27.21], [-4.92, 3.74, 26.2], [1.64, 2.24, 25.4], [-2.72, 4.91, 24.39], [-4.89, 4.98, 24.46], [1.59, 3.06, 23.44], [3.76, 3.13, 23.51], [-4.91, 5.78, 22.51], [-2.73, 4.26, 21.7], [-2.73, 6.96, 20.79], [1.59, 2.4, 20.76], [-2.75, 5.08, 19.74], [-4.91, 5.09, 19.87], [1.6, 3.23, 18.86], [-2.82, 6.36, 18.18]], "largest_force_eV_per_A": 0.054}, "run_times": ["structure search with the learned potential PET-MAD and D3 (112 atoms): 200 s on 16 vCPUs (AMD EPYC).", "r²SCAN+rVV10 relaxation of a slab in our DFT code, 7 runs (40 to 112 atoms): 65 to 737 s each on 16 vCPUs (Intel Xeon).", "r²SCAN+rVV10 single point of a slab in our DFT code, 7 runs (40 to 112 atoms): 50 to 319 s each on 16 vCPUs (Intel Xeon)."]}